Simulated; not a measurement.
{"formula": "SiP", "space_group": "Cmc2_1", "property": "point defect", "of": {"defect": "Ge on P's site", "site": ["P", "4a", 0, 0.0004, 0.6401]}, "method": {"name": "HSE06 supercell at one k-point, with the atoms held where r²SCAN+rVV10 left them after a search in PBEsol, and corrected for its size", "program": "VASP 6.6.1, with our DFT code for the band gap and the permittivities, and pydefect 0.10.1 for the correction"}, "notes": ["Only the nearest neighbours are listed, so longer bonds may be left out.", "The remaining notes are on the crystal's structure and ground state.", "The gap in r²SCAN+rVV10 is typically 20 to 30% too narrow, by our tests."], "caution": "Some of these results are doubtful; see the notes after them.", "values": {"host_band_gap_eV": 1.87, "stable_charges": [0, -1], "transition_levels": [{"charges": "0/-1", "above_valence_band_eV": 0.51, "below_conduction_band_eV": 1.37}]}, "structure": {"cell": {"a": 3.518, "b": 20.508, "c": 13.829}, "sites": [["Si", "4a", 0, 0.0599, 0], ["Si", "4a", 0, 0.1707, 0.0416], ["Si", "4a", 0, 0.202, 0.6129], ["Si", "4a", 0, 0.205, 0.4438], ["Si", "4a", 0, 0.4326, 0.9288], ["Si", "4a", 0, 0.4356, 0.0981], ["P", "4a", 0, 0.0004, 0.6401], ["P", "4a", 0, 0.1138, 0.3521], ["P", "4a", 0, 0.2311, 0.9018], ["P", "4a", 0, 0.3106, 0.6423], ["P", "4a", 0, 0.3444, 0.1897], ["P", "4a", 0, 0.4589, 0.3993]], "relaxed_in": "r²SCAN+rVV10", "starting_structure": "a measured one from the Crystallography Open Database"}, "ground_state": {"method": "r²SCAN+rVV10", "program": "our DFT code", "energy_above_hull_meV_per_atom": 0, "magnetic_order": "none"}, "notes_on_the_results": {"notes": ["Charges from +1 to −1 were calculated, in a supercell of 72 atoms whose images lie 10.6 Å apart. There, at one mean-value k-point, away from Γ, VASP relaxed ten defect structures with PBEsol, and then, with r²SCAN+rVV10, the best at each charge that the defect held. A relaxation stops, often at its first step in the second functional, once it is predicted to gain under 4 meV more in the first or 8 meV in the second, and that gain is counted. One that runs out of steps may have up to 50 meV left. The size correction (after Kumagai and Oba) uses a static permittivity of 6.8 to 10.8 by axis. Of three sites it is on the one that is lowest at a charge of −1, by 0.01 and 0.02 eV in PBEsol. Its other charges were started only there, and on another site its levels may differ. Of the six sites that P has, only three were calculated.", "VASP then ran HSE06 on three of the defect's structures and on the perfect cell, with the atoms held. Those are the states that were stable in r²SCAN or might become so, and the hybrid hasn't tested any other charge. The valence-band top is the perfect cell's highest level, moved by r²SCAN's step from its k-point to the true top, and the gap of 1.9 eV is HSE06's by our DFT code.", "As the Fermi level rises through the gap, the defect's charge goes from 0 to −1. (0/−1) lies 0.51 eV above the valence-band top and 1.37 eV below the conduction-band bottom. No positive state was found to be stable in the gap (though the crossing (+1/0) lies only 0.03 eV inside the valence band).", "Counting from the valence-band top, the study from r²SCAN+rVV10's energies, in the same gap, has (0/−1) at 0.54 eV.", "At a charge of −1, it has 3 Si at 2.39 to 2.45 Å, where P had 3 Si at 2.27 to 2.30 Å, and lies 0.4 Å off the site. At a charge of 0, with one unpaired electron and 51% of the atoms' spin on one Ge, it has 3 Si at 2.35 to 2.41 Å, where P had 3 Si at 2.27 to 2.30 Å."], "on_the_method": {"known_error": "Only two deep acceptors' levels were checked, which were 0.06 and 0.13 eV deeper than measured."}}, "run_times": {"this_property": ["Our DFT code, r²SCAN single point (24 atoms, 20 k-points): 20 s on 4 vCPUs (AMD EPYC).", "Our DFT code, r²SCAN single point (24 atoms, 135 k-points): 18 s on 16 vCPUs (AMD EPYC).", "Our DFT code, r²SCAN single point with band energies, 3 runs (24 atoms, 20 k-points): from 9 s (bands at 15 k-points) to 26 s (bands at 67 k-points) on 16 vCPUs (AMD EPYC), summing to 50 s.", "Our DFT code, HSE06 single point with band energies (24 atoms, 40 k-points, bands at 5 k-points): 3.5 min on 32 vCPUs (AMD EPYC).", "Our DFT code, r²SCAN single point with band energies (24 atoms, 81 k-points, bands at 4 k-points): 11 s on 16 vCPUs (AMD EPYC).", "Our DFT code, r²SCAN DFPT Γ-point phonons, permittivity and Born charges with their ground state (24 atoms, 40 k-points, further k-points of its own for the field's response): 2.0 min on 16 vCPUs (AMD EPYC).", "pydefect, finite-size charge corrections, 11 runs: 2 to 3 s each on 4 vCPUs (AMD EPYC), summing to 23 s.", "Its runs, timed or not, include those on the perfect crystal, and the semilocal search for the defect's structures."]}}